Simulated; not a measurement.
{"formula": "CsPdUS3", "space_group": "Cmcm", "property": "magnetic ground state among collinear orders", "method": {"name": "r²SCAN+rVV10", "program": "dft", "known_error": "On compounds of Ce, Yb and the actinides in our tests, it told rightly whether a magnet has a net moment or is an antiferromagnet in 29 of 41, and gave moments to 30 of 43 that have no magnetic order. Its competing phases and elements may have used any of our builds. Put on one zero, their energies agreed within 0.13 meV per atom in nine of ten, but about one magnetic run in fifty ended in another state."}, "notes": ["The moments are spins alone, and a site's is that within a sphere whose radius is about 0.4 of its atom's shortest bond.", "The values with spin–orbit coupling rest on a further run, with no atom moved and the spins started along c. All the others leave it out. A small change in an actinide's spin doesn't show that the coupling matters little.", "A partly filled 5f shell has several states in r²SCAN, and a calculation can end in one that is up to 0.1 eV per atom above the lowest, with another gap and another ranking of the magnetic orders.", "The moments on uranium are the spins alone, without the orbital moment, which opposes the spin and is usually as large or larger. The real moments on uranium, and their order, may be quite different, or they may vanish.", "The fillings of the 5f orbitals in these states weren't compared, so some of the difference between them may not be a coupling of the spins.", "r²SCAN puts the filled 5f levels of uranium too high and the empty ones too low, so the real gap may be much wider than r²SCAN's.", "The ground state's two gaps alone don't show whether spin–orbit coupling has inverted the bands.", "With spin–orbit coupling a gap in r²SCAN+rVV10 is usually too narrow, unless the bands are inverted, so it needn't be nearer the real one than the gap without."], "caution": "Some of these results are doubtful; see the notes after them.", "values": {"magnetic_order": "antiferromagnetic", "kind_of_order_is_decided_in_this_method": true, "net_moment_μB_per_formula_unit": 0.0, "site_moments_μB": {"U": [1.44, -1.44]}, "with_spin_orbit": {"sizes_of_spin_moments_μB": {"U": 1.27}}, "without_it_on_the_same_k_points": {"sizes_of_spin_moments_μB": {"U": 1.44}}}, "structure": {"cell": {"a": 4.009, "b": 15.009, "c": 10.23}, "sites": [["Cs", "4c", 0, 0.2586, 0.25], ["Pd", "4c", 0, 0.5407, 0.25], ["U", "4a", 0, 0, 0], ["S", "4c", 0, 0.9489, 0.25], ["S", "8f", 0, 0.384, 0.5426]], "relaxed_in": "r²SCAN+rVV10", "starting_structure": "a calculated one from the Open Quantum Materials Database"}, "ground_state": {"method": "r²SCAN+rVV10", "program": "dft", "energy_above_hull_meV_per_atom": 0}, "notes_on_the_results": {"notes": ["By their coarse meshes of k-points, the list's energies can be several meV off.", "Spins are opposed in all of the U–U pairs at 4.01 Å and in all at 5.11 Å. The spins form alternating (112) layers, 3.1 Å apart. The pairs that S bridges at over 140° are U–S–U at 5.11 Å (147°), all opposed.", "This is the lowest state found from ten collinear starts. The list's distances and energies, per U, are from rougher runs with fewer k-points, on the structure relaxed from parallel spins. With the two compared states relaxed and with the full k-points, this state lies 56 meV per U below the state whose large U spins are parallel. The list leaves out further states, from +13.8 up. In the list, the states at −0.1 and 0 are metals."]}}